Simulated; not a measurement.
{"formula": "La10OSe14", "space_group": "I4_1/acd", "property": "relaxed structure and ground state", "method": {"name": "revPBE+D3", "program": "dft", "in_general": "The crystal is relaxed with density functional theory in a plane-wave PAW code, using revPBE+D3, with spin. That is revPBE, a GGA functional, with the D3(BJ) correction for dispersion forces. DFT starts from a learned potential's guess (PET-MAD or PET-OMat) where that lies near the starting structure, and from the starting structure too where the guess goes far. A few collinear magnetic orders are tried wherever a moment survives, and the relaxation keeps the starting symmetry unless such an order lowers it. All this is at 0 K, for perfectly ordered crystals, without zero-point energy, spin–orbit coupling or a Hubbard U."}, "structure": {"origin_choice": 2, "cell": {"a": 15.744, "c": 20.836}, "sites": [["La", "16f", 0.1318, 0.3818, 0.125], ["La", "32g", 0.0038, 0.3799, 0.3099], ["La", "32g", 0.1307, 0.0261, 0.0474], ["O", "8a", 0, 0.25, 0.375], ["Se", "16e", 0.3569, 0, 0.25], ["Se", "32g", 0.0211, 0.1196, 0.5016], ["Se", "32g", 0.0398, 0.0717, 0.172], ["Se", "32g", 0.1575, 0.0693, 0.9076]], "relaxed_in": "revPBE+D3", "starting_structure": "a measured one from the Crystallography Open Database", "before_relaxation": {"space_group": "I4_1/acd", "origin_choice": 2, "cell": {"a": 15.92, "c": 21.065}, "sites": [["La", "16f", 0.1333, 0.3833, 0.125], ["La", "32g", 0.0043, 0.3796, 0.3096], ["La", "32g", 0.13, 0.0269, 0.0472], ["O", "8a", 0, 0.25, 0.375], ["Se", "16e", 0.3552, 0, 0.25], ["Se", "32g", 0.0219, 0.1187, 0.5012], ["Se", "32g", 0.0391, 0.071, 0.1717], ["Se", "32g", 0.1578, 0.0705, 0.9073]]}}, "values": {"volume_Å3_per_atom": 25.82, "density_g_per_cm3": 6.46, "formation_energy_eV_per_atom": -2.199, "band_gap_eV": 1.52, "least_direct_gap_eV": 1.55, "magnetic_order": "none"}, "measured": ["The calculation began from the structure of COD 1508488 (Weber et al., Crystals, 2012, doi:10.3390/cryst2031136)."], "notes_on_the_results": {"notes": ["Relaxed La₁₀OSe₁₄: space group I4_1/acd, 100 atoms in the primitive cell, 25.82 Å³ per atom, 6.46 g/cm³", "Neighbours: La1 has 8 Se at 2.97 to 3.21 Å. La2 has 1 O at 2.45 Å and 7 Se at 2.92 to 3.43 Å [1 more Se at 4.01 Å]. La3 has 8 Se (7 at 2.96 to 3.06 and 1 at 3.53 Å) and 1 La at 3.84 Å [distorted LaSe₈ triangular dodecahedron]. O has 4 La at 2.45 Å. Se1 has 6 La (2 at 2.98, 2 at 3.15 and 2 at 3.21 Å). Se2 has 5 La at 2.92 to 3.43 Å. Se3 has 5 La at 2.97 to 3.12 Å. Se4 has 6 La at 3.02 to 3.53 Å.", "Formation energy: −2.199 eV per atom, from double hcp La (space group P6_3/mmc), O₂ molecules and trigonal Se (space group P3_121).", "Magnetism: no moments survive from a start with parallel spins.", "Band gap (revPBE+D3): 1.52 eV, indirect, from Γ to a point near k = (0, 0, 0.33). At their nearest, the two edges' k-points lie 0.10 Å⁻¹ apart. The least direct gap is 1.55 eV, at Γ. Here k is in the reciprocal axes of the conventional cell."]}, "run_times": {"this_calculation": ["The learned potential PET-MAD, first guess at the structure, which DFT may not use (100 atoms): 20 s on 4 vCPUs (AMD EPYC).", "revPBE+D3 single point, 2 runs (100 atoms): 59 s (16 k-points) and 95 s (4 k-points, spin-polarised) on 16 vCPUs (Intel Xeon).", "revPBE+D3 relaxation (100 atoms, 4 k-points, 6 steps): 1.7 min on 16 vCPUs (Intel Xeon).", "revPBE+D3 single point with band energies, 2 runs (100 atoms, 4 k-points): 1.8 min (bands at 8 k-points) and 2.5 min (bands at 25 k-points) on 16 vCPUs.", "s-dftd3, D3 dispersion energies at several volumes (100 atoms): 1 s on 4 vCPUs (AMD EPYC).", "Together these used 2.3 vCPU-hours."]}}